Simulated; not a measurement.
{"formula": "NbHTeSe", "space_group": "R3m", "property": "electric field gradients and quadrupole couplings", "method": {"name": "r²SCAN+rVV10", "program": "dft", "known_error": "In our tests on 74 crystals, 83 quadrupole couplings of various elements lay typically 10% from the measured ones, and within 25% four times in five, though small ones can be far off."}, "notes": ["The gradients are for atoms at rest. Vzz is the tensor's principal value of largest size. A coupling is the size of eQVzz/h, for the isotope's tabulated quadrupole moment Q (Stone, IAEA, INDC(NDS)-0833, 2021).", "Spin–orbit coupling is left out, which can move the gradients at and beside Te. In our tests it moved some heavy elements' by next to nothing, and Bi's in Bi₂Se₃ by over half.", "Our tests had no ²H.", "The remaining notes are on the crystal's structure and ground state.", "The gap in r²SCAN+rVV10 is typically 20 to 30% too narrow, by our tests.", "With spin–orbit coupling a gap in r²SCAN+rVV10 is usually too narrow, so it needn't be nearer the real one than the gap without."], "values": {"sites": {"Nb": {"Vzz_1e21_V_per_m2": -2.73, "asymmetry": 0.0, "Vzz_axis": "along c", "isotope": "93Nb", "quadrupole_coupling_size_MHz": 21.1, "highest_NQR_line_MHz": 3.52}, "H": {"Vzz_1e21_V_per_m2": -0.6, "asymmetry": 0.0, "isotope": "2H", "quadrupole_coupling_size_MHz": 0.042, "highest_NQR_line_MHz": 0.031}, "Te": {"Vzz_1e21_V_per_m2": -8.56, "asymmetry": 0.0}, "Se": {"Vzz_1e21_V_per_m2": -3.06, "asymmetry": 0.0}}}, "structure": {"cell": {"a": 3.508, "c": 21.078}, "sites": [["Nb", "3a", 0, 0, 0], ["H", "3a", 0, 0, 0.3375], ["Te", "3a", 0, 0, 0.7608], ["Se", "3a", 0, 0, 0.5858]], "relaxed_in": "r²SCAN+rVV10", "starting_structure": "a calculated one from the Alexandria database"}, "ground_state": {"method": "r²SCAN+rVV10", "program": "dft", "energy_above_hull_meV_per_atom": 6, "magnetic_order": "none"}, "notes_on_the_results": {"notes": ["By Löwdin's projections, Nb's d orbitals hold 4.20 electrons, and dxy + dx²−y² − (dxz + dyz)/2 − dz² is +0.02, with z along the axis of Vzz. These counts move charge from anions to cations, so they compare only between sites with like neighbours, and to about 0.03 electron. A positive imbalance makes Vzz more positive, but uneven p orbitals, which aren't counted, often outweigh it."]}, "run_times": {"this_property": ["r²SCAN+rVV10 single point with electric field gradients (4 atoms, 578 k-points): 16 s on 4 vCPUs (Intel Xeon).", "r²SCAN+rVV10 single point (4 atoms, 578 k-points): 18 s on 4 vCPUs (Intel Xeon).", "Together these used 2.3 vCPU-minutes."]}}